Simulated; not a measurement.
{"formula": "Cu2ZnSiSe2S2", "space_group": "C2", "property": "point defect", "of": {"defect": "Mg on Cu's site"}, "method": {"name": "r²SCAN supercell at one k-point, searched from several starting structures in PBEsol, corrected for its size, and set against HSE06's band edges", "program": "VASP 6.6.1, with our DFT code for the band edges and the permittivity, and pydefect 0.10.1 for the correction"}, "notes": ["Charges from +1 to −1 were calculated, in a supercell of 48 atoms whose images lie 10.1 Å apart. There, at one mean-value k-point, away from Γ, VASP relaxed eleven defect structures with PBEsol, and then, with r²SCAN, the best at each charge that the defect held. A relaxation stops, often at its first step in the second functional, once it is predicted to gain under 4 meV more in the first or 8 meV in the second, and that gain is counted. One that runs out of steps may have up to 50 meV left. The size correction (after Kumagai and Oba) uses a static permittivity of 9.2 to 10.2 by axis.", "Only the nearest neighbours are listed, so longer bonds may be left out.", "The remaining notes are on the crystal's structure and ground state.", "r²SCAN puts Cu's and Ag's filled d levels too high, so such a compound's gap is typically 0.6 to 1.1 eV too narrow, and can close."], "values": {"host_band_gap_eV": 2.06, "stable_charges": [1, 0], "transition_levels": [{"charges": "+1/0", "above_valence_band_eV": 2.03, "below_conduction_band_eV": 0.03, "kind": "shallow donor"}], "formation_energy_with_fermi_level_at_valence_band_top_eV": {"+1": 0.07, "0": 2.1, "-1": 4.51}, "formation_energy_with_fermi_level_in_mid_gap_eV": 1.1, "growth_for_these_energies": {"favours_the_defect": "most", "chemical_potentials_from_elements_at_0_K_eV": {"Mg": -2.48, "Cu": -0.02}, "in_equilibrium_with": ["the phases into which the crystal would decompose, in its place", "solid Cu₄Si from our own calculations", "solid ZnSe from the Materials Project", "solid Cu₃SiSe₄ from OQMD", "solid Cu₂ZnSiS₄ from the Materials Project", "solid SiSe₂ (structure by analogy)", "solid Mg₂SiS₄ from the Materials Project"]}}, "structure": {"cell": {"a": 12.006, "b": 5.363, "c": 5.373, "beta": 116.04}, "sites": [["Cu", "4c", 0.2502, 0, 0.2811], ["Zn", "2a", 0, 0.4911, 0], ["Si", "2b", 0, 0.0148, 0.5], ["Se", "4c", 0.1277, 0.7682, 0.8631], ["S", "4c", 0.1204, 0.2381, 0.3859]], "relaxed_in": "r²SCAN", "starting_structure": "a calculated one from the Open Quantum Materials Database"}, "ground_state": {"method": "r²SCAN", "program": "our DFT code", "energy_above_hull_meV_per_atom": 10, "magnetic_order": "none"}, "notes_on_the_results": {"notes": ["Aligned by the mean electrostatic potential, HSE06's valence-band top lies 0.66 eV below r²SCAN's, and its conduction-band bottom 0.15 eV above r²SCAN's, whose gap is 1.25 eV with the supercell's settings. Unless it is said below, a deep level stays put while those edges move, so its depth changes by that edge's shift.", "The level (+1/0) is shallow: no deeper state of its electron was found by a search that began in PBEsol, and a hydrogen-like model with a calculated band mass of 0.2 free-electron masses binds it by roughly 0.028 eV. No negative state was found to be stable in the gap (though the crossing (+1/−1) lies only 0.16 eV inside the conduction band).", "At a charge of +1, it has 2 S at 2.40 Å and 2 Se at 2.50 Å, where Cu had 2 S at 2.27 Å and 2 Se at 2.42 Å.", "At a charge of −1 it or the atoms near it can rearrange, but the best such structure that was found misses being stable by 0.35 eV where it comes nearest: it has 2 S at 2.40 Å and 2 Se at 2.49 Å, where Cu had 2 S at 2.27 Å and 2 Se at 2.42 Å, and one Zn atom has moved 0.7 Å away from the defect's site.", "These energies put the crystal 10 meV per atom above its competing phases of other formulas, which is within the functional's error, so it is taken as level with them, which narrows the chemical potentials' range or fixes them."], "on_the_method": {"known_error": "Twenty donors' levels were 0.15 eV from measured ones on average, but the seven deeper than 0.1 eV were 0.4 off and the worst 1.4; formation energies were 0.5 eV off for Schottky and Frenkel pairs, nearly all in halides, and a like calculation of neutral oxygen vacancies was 0.8 eV off."}}, "run_times": {"this_property": ["Our DFT code, r²SCAN single point (8 atoms, 60 k-points): 18 s on 4 vCPUs (AMD EPYC 7R13).", "Our DFT code, HSE06 single point with band energies (8 atoms, 5×5×5 k-mesh, bands at 2 k-points): 68 s on 16 vCPUs (AMD EPYC).", "Our DFT code, r²SCAN single point with band energies (8 atoms, 128 k-points, bands at 4 k-points): 18 s on 4 vCPUs (Intel Xeon 6975P-C).", "Our DFT code, r²SCAN DFPT Γ-point phonons, permittivity and Born charges with their ground state (8 atoms, 128 k-points, further k-points of its own for the field's response): 6 s on one H100 GPU.", "pydefect, finite-size charge corrections, 17 runs: 2 to 3 s each on 4 vCPUs, summing to 39 s.", "Its runs, timed or not, include those on the perfect crystal, and any on an element, but not those behind its hull of competing phases."]}}